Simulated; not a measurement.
{"formula": "BaAuN", "space_group": "C2/m", "property": "orbital make-up of the electronic states", "method": {"name": "r²SCAN+rVV10, with Löwdin's projections of the states", "program": "our DFT code", "known_error": "In our tests on 61 crystals, our DFT code and VASP agreed within 0.05 eV on a centre and 1 point on a share nine times in ten, but another choice of orbitals often changes a share by 10 to 60% of itself, and typically moves a centre by 0.1 eV, or by 0.3 for an early metal's d and 0.7 for a metal's p."}, "notes": ["Our DFT code projects the states on free atoms' orbitals, made orthogonal by Löwdin's method, and our own script averages over energy, so counts and shares are approximate.", "A shell's centre is the mean energy of the middle 80% of its filled states, over all its element's atoms, and its marks are the means around their 10% and 90% points. Its count includes its share of the bonds, so a formally empty shell has one too.", "What a shell has below the lowest energy that is counted, as in the 2s bands of N, O and F, is left out, so its count can be short.", "Energies are from the Fermi level, and states are counted down to −12 eV, or −17 for Ba 5p. A shell may have gaps between its marks, so its centre is a mean and needn't be a level. Weight in a distant band can pull a mark far out, and the centre too.", "Densities of states are of both spins, and are converged to about 5%, except beside narrow peaks and in dips. Those at the Fermi level are averaged over about 0.1 eV, so beside a steep edge they take in its tail.", "The rest of the states lies in shells that aren't named, such as most elements' outer s, or in no orbital, as between the atoms. Most metals' empty p shells aren't projected on, so their neighbours' counts and shares take in part of that weight.", "The empty d shell of Ba is projected on for the shares, and not for the counts.", "The d shell of Ba is wide enough to take in part of the neighbours' states, so its weight at the Fermi level can be too high.", "These states are calculated without spin–orbit coupling, which would split Au 5d and Ba 5p."], "caution": "The crystal's structure or ground state is in some doubt; see the notes after the results.", "values": {"filled_shells": {"Ba 5p": {"electrons_per_atom": 6.0, "centre_eV": -13.9, "lower_mark_eV": -14.2, "upper_mark_eV": -13.0}, "Au 5d": {"electrons_per_atom": 9.8, "centre_eV": -4.42, "lower_mark_eV": -5.7, "upper_mark_eV": -2.9}, "N 2p": {"electrons_per_atom": 3.6, "centre_eV": -5.75, "lower_mark_eV": -8.3, "upper_mark_eV": -0.7}}, "states_at_the_fermi_level_per_eV_per_atom": 0.14, "mean_states_per_eV_per_atom_in_ranges_from_the_fermi_level": {"−1.5 to 0 eV": 0.36, "−0.3 to 0 eV": 0.27, "0 to 0.3 eV": 0.11, "0 to 1.5 eV": 0.5}, "shares_at_the_fermi_level_percent": {"Ba 5d": 34, "N 2p": 28, "Au 5d": 4, "the rest": 34}, "states_at_the_fermi_level_per_eV_per_atom_of_its_element": {"Ba 5d": 0.14, "Au 5d": 0.016, "N 2p": 0.12}}, "structure": {"cell": {"a": 8.166, "b": 4.513, "c": 8.093, "beta": 106.77}, "sites": [["Ba", "4i", 0.0811, 0, 0.2909], ["Au", "4i", 0.3273, 0, 0.9677], ["N", "4i", 0.422, 0, 0.4672]], "relaxed_in": "r²SCAN+rVV10", "starting_structure": "a calculated one from the Alexandria database"}, "ground_state": {"method": "r²SCAN+rVV10", "program": "our DFT code", "energy_above_hull_meV_per_atom": 77, "magnetic_order": "antiferromagnetic"}, "repeats": [{"of": "the analysis of the shells", "report": ["Our own script projected VASP's r²SCAN+rVV10 states of our DFT code's structure on free atoms' orbitals, made orthogonal by Löwdin's method, so counts and shares are approximate.", "Filled states per atom, of the shells that this analysis covers, with their centre, and in brackets their mean energies around the 10% and the 90% mark: Ba 5p, 6.0 electrons at −13.89 eV (−14.22 to −12.99); Au 5d, 9.8 electrons at −4.44 eV (−5.75 to −2.96); N 2p, 3.6 electrons at −5.76 eV (−8.30 to −0.73).", "Energies are from the Fermi level, and states are counted down to −12 eV, or −17 for Ba 5p. A shell may have gaps between its marks, and a little weight in a distant band can pull either one far out."]}, {"of": "the analysis of the Fermi level", "report": ["Our own script projected VASP's r²SCAN+rVV10 states of our DFT code's structure on free atoms' orbitals, made orthogonal by Löwdin's method, so counts and shares are approximate.", "States at the Fermi level, per eV and per atom of each element: Ba 5d 0.138, Au 5d 0.015 and N 2p 0.115. So the states there are 34% Ba 5d, 4% Au 5d, 28% N 2p and 35% in other orbitals. The d shell of Ba is wide enough to take in part of its neighbours' states, so its share can be too high.", "All the states, of both spins, per eV and atom: 0.137 at the Fermi level. Below it they average 0.274 over 0.3 eV and 0.359 over 1.5 eV, and above it 0.106 and 0.501.", "Within 1.5 eV of the Fermi level, and averaged over about 0.1 eV, that density is highest (0.81) at +0.65 eV. It is lowest (0.100) at +0.10 eV."]}], "notes_on_the_results": {"notes": ["Within 1.5 eV of the Fermi level the density of states, per eV and atom and averaged over about 0.1 eV, is highest (0.82) at +0.65 eV. Within 1.5 eV of the Fermi level it is lowest (0.10) at +0.10 eV.", "The remaining notes are on the crystal's structure and ground state.", "The crystal's relaxation began in space group P-1 with 6 atoms in the primitive cell, and ended within 0.03 Å of the higher symmetry of space group C2/m.", "Only some starts reach its moments, and DFT often gives such a metal moments that the real one lacks, so this one's may not be real.", "The ground state's bands, in r²SCAN+rVV10, touch or overlap only slightly, and that functional can close a real gap."]}, "run_times": {"this_property": ["Our DFT code, r²SCAN+rVV10 single point with density of states, 2 runs (12 atoms, 200 k-points, 1,215-point k-mesh for the density of states, spin-polarised): 2.6 min each on 16 vCPUs (AMD EPYC).", "Of these, the runs added for the analysis of the shells (methods run: r²SCAN+rVV10) used 42 vCPU-minutes.", "Of these, the runs added for the analysis of the Fermi level (methods run: r²SCAN+rVV10) used 42 vCPU-minutes.", "A calculation may also rest on runs that weren't added for it."]}}